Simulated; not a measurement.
{"reaction": "Sb(OtBu)3 + H2O → Sb(OH)(OtBu)2 + tBuOH", "what": "Exchange of OtBu in tris(tert-butoxo)antimony with H2O, in the gas", "ligands": {"OtBu": "tert-butoxo", "OH": "hydroxo"}, "about": "Each species is calculated as one uncharged molecule in vacuum, in its lowest form found, whatever its form in a real solid, liquid or vapour. Molecules are chosen to fill series, and some have never been made.", "series": ["Exchange of OtBu in M(OtBu)3 with H2O, in the gas", "Exchange of X in SbX3 with H2O, in the gas"], "method": {"program": "The DFT code, in Gaussian basis sets, with all electrons and scalar relativity (X2C).", "structures": "Shapes, conformers and spins were searched with the learned potential OrbMol-v2. The lowest few of each spin were then relaxed in PBE0-D3(BJ), which also gave the harmonic vibrations. That used x2c-TZVPPall on C and H, and the energies' basis on other atoms.", "energies": "Single points on those structures, each with a search for lower electronic states, in x2c-TZVPPall (quadruple zeta from K on) with added diffuse functions, and with no counterpoise correction. Open shells are unrestricted, and so is a singlet where that lowers it. Each species has the spin that is lowest in ωB97M-V, which is the main method. ωB97M(2) is a double hybrid.", "CCSD(T)": "On restricted Hartree–Fock orbitals, in x2c-TZVPPall, plus MP2's change on going to x2c-QZVPPall with added diffuse functions. Hf to Hg instead have cc-pwCVTZ-PP and cc-pwCVQZ-PP, with core potentials. The valence is correlated, with any shells just under it, and the rest is frozen. It isn't extrapolated to a complete basis.", "thermal_terms": "An ideal gas at 1 bar, of rigid rotors with PBE0-D3(BJ)'s unscaled harmonic vibrations. The entropy of modes under about 100 cm⁻¹ is damped by Grimme's formula. Only one conformer counts, so entropies and free energies of floppy molecules are rough. All the methods share these terms, and the spin–orbit shift.", "charges_and_bond_orders": "Intrinsic charges and spin populations come from the DFT code's own form of intrinsic atomic orbitals, and bond orders are Wiberg–Mayer indices in similar orbitals.", "spin_orbit_coupling": "Its shift is that of self-consistent two-component PBE0, in a triple-zeta basis with spin–orbit core potentials on heavy atoms. A light degenerate radical has its first-order lowering instead, and a free F, Cl or Br atom has its hydride's shift plus that lowering (an atom's from the DFT code's built-in PBE atom)."}, "check_against_measurements": "This reaction counts as unchecked, as the check had too few cases like it. On 30 measured exchange enthalpies (nearly all the mean, per ligand, of replacing all of a centre's halides, methyls or hydrides with HF or water), ωB97M-V is off by a mean of 5 kJ/mol (11%), and passes the marks that were set beforehand.", "check_of_the_search": "Of 139 random reactions that were searched again, with 2.5 times the effort and other random starts, 0 of 263 species and 2 of 32 saddles came out over 4 kJ/mol lower. The largest fall in a barrier was 41 kJ/mol (13%). The reaction enthalpies moved by a mean of 0.1 kJ/mol (0.04%). That leaves out 1 whose repeat hadn't ended.", "products_less_reactants": {"enthalpy_at_298_K_kJ_per_mol": {"ωB97M-V": 2.0, "PBE0-D3(BJ)": 0.6, "r²SCAN-D4": -0.3, "ωB97M(2)": 3.3, "CCSD(T)": 6.3}, "agreement": "The 5 values leave its sign open, as at least one is within 4 kJ/mol of zero. They span 7 kJ/mol.", "its_parts_kJ_per_mol": {"ωB97M-V electronic energy": 0.9, "spin–orbit shift": 0.0, "PBE0-D3(BJ) zero-point energy": 4.9, "heating to 298 K": -3.9}, "PBE0-D3(BJ)_entropy_at_298_K_J_per_mol_K": 43, "ωB97M-V_Gibbs_energy_at_1_bar_kJ_per_mol": {"298 K": -11, "500 K": -22, "700 K": -33}, "D3(BJ)_dispersion's_part_of_PBE0's_value_kJ_per_mol": 15.9}, "barrier": {"path": "One step, in the reactant's spin, in which one molecule of the co-reactant binds to the centre, and passes a hydrogen to the leaving ligand's donor atom. No other mechanism was searched, and one may be faster. Any complex of the two reactants isn't calculated here. Where a Lewis acid meets a base such as NH3 or H2O, the barrier from their complex can be higher by 100 kJ/mol or more.", "search": "It's the lowest found in 48 tries with the learned potential OrbMol-v2, refined in PBE0-D3(BJ). Only the potential's own saddle, which lies close by, was followed downhill to both sides.", "check_against_measurements": "This kind of step is unchecked, as the check had no such case. A check on 9 measured activation energies (of β-hydride elimination from alkyls of B, Al and Ga, and of the decay of SiH4, Si2H6 and GeH4) missed its marks, as only 5 gave a saddle in PBE0. With ωB97M-V added for such saddles, 9 of the same cases give one, and ωB97M-V is off by a mean of 10 kJ/mol (6.3%), and most on Si2H6, whose saddle lies under its products. Its changes between like molecules are 83% off, and too few are clear for a verdict.", "from_the_separate_reactants_to_the_saddle_without_tunnelling": {"enthalpy_at_298_K_kJ_per_mol": {"ωB97M-V": 42.6, "PBE0-D3(BJ)": 36.9, "r²SCAN-D4": 30.0, "ωB97M(2)": 47.1}, "agreement": "The 4 values agree on its sign. They span 17 kJ/mol, or 40% of ωB97M-V's.", "its_parts_kJ_per_mol": {"ωB97M-V electronic energy": 45.7, "spin–orbit shift": 0.2, "PBE0-D3(BJ) zero-point energy": 3.3, "heating to 298 K": -6.5}, "PBE0-D3(BJ)_entropy_at_298_K_J_per_mol_K": -170, "ωB97M-V_Gibbs_energy_at_1_bar_kJ_per_mol": {"298 K": 93, "500 K": 128, "700 K": 161}, "D3(BJ)_dispersion's_part_of_PBE0's_value_kJ_per_mol": -12.9}, "saddle_in_PBE0-D3(BJ)": {"imaginary_wavenumber_cm⁻¹": 414, "breaking": [{"bond": "O–H", "length_Å": 1.344, "order": 0.31}, {"bond": "Sb–O", "length_Å": 2.173, "order": 0.44}], "forming": [{"bond": "O–H", "length_Å": 1.095, "order": 0.53}, {"bond": "Sb–O", "length_Å": 2.213, "order": 0.43}], "moving_hydrogen's_intrinsic_charge_e": 0.37, "centre's_intrinsic_charge_e": 1.44, "atoms_Å": "Sb 0.000 0.000 0.000; C 0.395 -3.210 -0.789; C 0.393 -2.291 -2.002; C 1.569 -2.627 -2.907; C -0.914 -2.416 -2.770; O 0.604 -0.935 -1.606; H 0.311 -4.255 -1.093; H -0.449 -2.989 -0.133; H 1.325 -3.094 -0.226; H 1.595 -1.941 -3.755; H 2.509 -2.535 -2.359; H 1.485 -3.647 -3.288; H -1.060 -3.443 -3.110; H -0.896 -1.765 -3.646; H -1.752 -2.122 -2.139; C -1.349 1.354 -3.099; C -1.319 2.390 -1.989; C -2.713 2.653 -1.458; C -0.666 3.679 -2.458; O -0.511 1.918 -0.885; H -1.931 1.732 -3.942; H -1.806 0.433 -2.740; H -0.341 1.127 -3.448; H -3.338 3.079 -2.244; H -2.679 3.353 -0.623; H -3.164 1.721 -1.124; H -1.242 4.115 -3.276; H -0.617 4.403 -1.643; H 0.348 3.493 -2.818; C -2.553 -2.023 1.411; C -2.872 -0.738 0.653; C -2.917 0.434 1.632; C -4.221 -0.884 -0.039; O -1.917 -0.523 -0.377; H -1.577 -1.957 1.899; H -2.542 -2.873 0.727; H -3.298 -2.218 2.186; H -3.712 0.294 2.367; H -1.976 0.525 2.182; H -3.096 1.371 1.105; H -4.480 0.031 -0.574; H -5.012 -1.095 0.684; H -4.182 -1.700 -0.761; O 1.685 1.280 -0.647; H 0.576 1.944 -1.014; H 2.082 0.810 -1.385"}}, "rates": {"method": "Transition-state theory for this one path, with no tunnelling or recrossing, for a free precursor molecule in 100 Pa of the co-reactant. It's capped where the step or its reverse would outrun the collisions of hard spheres 5 Å across. Where the two bind by over about 90 kJ/mol, most of the precursor can be held as their complex, and reacts more slowly than this. It's the forward rate alone, in the high-pressure limit, so a small molecule at a reactor's pressure can be far slower, and a surface far faster. The rates aren't checked against measurements, and an error of 10 kJ/mol changes one 8-fold at 300 °C. The methods share their entropies, whose error can be tenfold too, and isn't in the spread.", "200 °C": {"log10_of_the_rate_per_s": {"ωB97M-V": -3.6, "PBE0-D3(BJ)": -2.9, "r²SCAN-D4": -2.2, "ωB97M(2)": -4.1}, "spread_across_methods_in_powers_of_ten": 1.9, "in_ωB97M-V": {"set_by": "the saddle", "ΔH_kJ_per_mol": 42, "log10_of_the_prefactor_of_exp(−ΔH/RT)_per_s": 1.1}}, "300 °C": {"log10_of_the_rate_per_s": {"ωB97M-V": -2.7, "PBE0-D3(BJ)": -2.2, "r²SCAN-D4": -1.5, "ωB97M(2)": -3.1}, "spread_across_methods_in_powers_of_ten": 1.6, "in_ωB97M-V": {"set_by": "the saddle", "ΔH_kJ_per_mol": 43, "log10_of_the_prefactor_of_exp(−ΔH/RT)_per_s": 1.2}}, "400 °C": {"log10_of_the_rate_per_s": {"ωB97M-V": -2.0, "PBE0-D3(BJ)": -1.6, "r²SCAN-D4": -1.0, "ωB97M(2)": -2.4}, "spread_across_methods_in_powers_of_ten": 1.3, "in_ωB97M-V": {"set_by": "the saddle", "ΔH_kJ_per_mol": 43, "log10_of_the_prefactor_of_exp(−ΔH/RT)_per_s": 1.3}}}, "species": [{"species": "Sb(OtBu)3", "name": "tris(tert-butoxo)antimony", "formula": "C12H27O3Sb", "spin": "singlet", "starts_relaxed": {"by the learned potential": 48, "by DFT, until clearly higher": 2}, "in_PBE0-D3(BJ)": {"bonds_to_the_centre": [{"ligand": "OtBu", "count": 1, "distances_Å": {"Sb–O": 1.968}, "bond_order": 0.71, "relaxed_force_constant_N_per_m": 280, "ligand's_intrinsic_charge_e": -0.48}, {"ligand": "OtBu", "count": 1, "distances_Å": {"Sb–O": 1.931}, "bond_order": 0.79, "relaxed_force_constant_N_per_m": 323, "ligand's_intrinsic_charge_e": -0.46}, {"ligand": "OtBu", "count": 1, "distances_Å": {"Sb–O": 1.948}, "bond_order": 0.74, "relaxed_force_constant_N_per_m": 308, "ligand's_intrinsic_charge_e": -0.47}], "angles_degrees": {"O–Sb–O": [93, 96, 100]}, "centre's_charge_e": {"intrinsic": 1.42, "Bader": 1.9}, "dipole_moment_D": 1.82, "highest_filled_level_eV": -6.97, "orbital_gap_eV": 6.57, "zero_point_energy_kJ_per_mol": 989.0, "entropy_at_298_K_J_per_mol_K": 638, "strongest_harmonic_infrared_bands_[cm⁻¹,km/mol]": [[973, 522], [1212, 396], [1388, 124], [3049, 95], [3134, 261]], "atoms_Å": "Sb 0.000 0.000 0.000; C 2.026 -0.951 -2.510; C 0.837 -1.857 -2.213; C 0.258 -2.398 -3.512; C 1.256 -3.006 -1.305; O -0.217 -1.118 -1.605; H 2.803 -1.493 -3.052; H 2.474 -0.570 -1.587; H 1.712 -0.096 -3.109; H -0.610 -3.025 -3.302; H -0.062 -1.574 -4.150; H 0.996 -2.994 -4.051; H 2.022 -3.624 -1.780; H 0.396 -3.638 -1.078; H 1.668 -2.631 -0.364; C -1.491 3.330 -0.790; C -0.506 2.563 -1.661; C 0.478 3.517 -2.319; C -1.242 1.755 -2.718; O 0.294 1.724 -0.819; H -2.067 4.035 -1.393; H -0.953 3.890 -0.023; H -2.179 2.639 -0.302; H -0.046 4.226 -2.964; H 1.196 2.961 -2.924; H 1.027 4.076 -1.560; H -1.804 2.425 -3.372; H -0.539 1.186 -3.327; H -1.939 1.054 -2.259; C -2.215 -2.013 1.190; C -2.868 -0.832 0.483; C -3.933 -0.214 1.376; C -3.472 -1.278 -0.841; O -1.924 0.207 0.223; H -1.740 -1.693 2.121; H -1.465 -2.485 0.548; H -2.958 -2.773 1.435; H -4.729 -0.930 1.586; H -3.495 0.110 2.322; H -4.370 0.657 0.885; H -3.943 -0.429 -1.340; H -4.230 -2.049 -0.683; H -2.693 -1.671 -1.494"}}, {"species": "H2O", "name": "water", "formula": "H2O", "smiles": "O", "spin": "singlet"}, {"species": "Sb(OH)(OtBu)2", "name": "bis(tert-butoxo)(hydroxo)antimony", "formula": "C8H19O3Sb", "spin": "singlet", "starts_relaxed": {"by the learned potential": 44, "by DFT, until clearly higher": 2}, "in_PBE0-D3(BJ)": {"bonds_to_the_centre": [{"ligand": "OH", "count": 1, "distances_Å": {"Sb–O": 1.949}, "bond_order": 0.77, "relaxed_force_constant_N_per_m": 320, "ligand's_intrinsic_charge_e": -0.49}, {"ligand": "OtBu", "count": 1, "distances_Å": {"Sb–O": 1.966}, "bond_order": 0.72, "relaxed_force_constant_N_per_m": 289, "ligand's_intrinsic_charge_e": -0.47}, {"ligand": "OtBu", "count": 1, "distances_Å": {"Sb–O": 1.934}, "bond_order": 0.78, "relaxed_force_constant_N_per_m": 320, "ligand's_intrinsic_charge_e": -0.47}], "angles_degrees": {"O–Sb–O": [93, 97, 101]}, "centre's_charge_e": {"intrinsic": 1.43, "Bader": 1.91}, "dipole_moment_D": 2.4, "highest_filled_level_eV": -7.55, "orbital_gap_eV": 7.05, "zero_point_energy_kJ_per_mol": 694.3, "entropy_at_298_K_J_per_mol_K": 546, "strongest_harmonic_infrared_bands_[cm⁻¹,km/mol]": [[623, 92], [975, 236], [986, 134], [1211, 206], [3137, 142]], "atoms_Å": "Sb 0.000 0.000 0.000; O -1.935 0.065 0.221; H -2.277 -0.766 0.564; C 0.706 -0.290 3.353; C 1.080 -1.432 2.416; C 2.518 -1.283 1.936; C 0.897 -2.769 3.116; O 0.190 -1.460 1.302; H 1.328 -0.299 4.250; H 0.846 0.679 2.865; H -0.339 -0.375 3.652; H 2.669 -0.321 1.439; H 3.217 -1.333 2.773; H 2.766 -2.077 1.230; H 1.142 -3.586 2.436; H -0.140 -2.886 3.434; H 1.542 -2.840 3.994; C -0.320 -2.504 -3.403; C -0.163 -2.447 -1.891; C -1.454 -2.882 -1.213; C 0.995 -3.327 -1.442; O 0.154 -1.084 -1.595; H 0.595 -2.162 -3.888; H -0.529 -3.524 -3.731; H -1.140 -1.859 -3.721; H -1.714 -3.898 -1.517; H -2.274 -2.219 -1.495; H -1.338 -2.877 -0.127; H 1.104 -3.277 -0.358; H 0.825 -4.367 -1.727; H 1.923 -2.988 -1.906"}}, {"species": "tBuOH", "name": "tert-butanol", "formula": "C4H10O", "smiles": "CC(C)(C)O", "spin": "singlet"}], "run_times": ["search over shapes, conformers and spins, with the learned potential OrbMol-v2, 4 runs (3 to 43 atoms): 13 to 413 s each on 4 vCPUs (AMD EPYC, Intel Xeon).", "PBE0-D3(BJ) relaxations and vibrations, in the DFT code, 2 runs (31 to 43 atoms): 580 to 957 s each on 16 vCPUs (AMD EPYC).", "single points in four functionals, with PBE0's charges and bond orders, in the DFT code, 3 runs (31 to 46 atoms): 196 to 478 s each on 16 vCPUs (AMD EPYC).", "PBE0-D3(BJ) relaxations and vibrations, in the DFT code, 2 runs (3 to 15 atoms): 7 to 30 s each on 4 vCPUs (AMD EPYC).", "single points in four functionals, with PBE0's charges and bond orders, in the DFT code, 2 runs (3 to 15 atoms): 13 to 38 s each on 4 vCPUs (AMD EPYC).", "PBE0 single points without and with spin–orbit coupling, in the DFT code, 2 runs (43 to 46 atoms): 39 to 48 s each on 16 vCPUs (AMD EPYC).", "CCSD(T) in a triple-zeta basis, and MP2 in a quadruple-zeta one, in the DFT code, 2 runs (31 to 43 atoms): 45 to 182 s each on one H200.", "PBE0 single points without and with spin–orbit coupling, in the DFT code, 2 runs (3 to 15 atoms): 3 to 5 s each on 4 vCPUs (AMD EPYC).", "CCSD(T) in a triple-zeta basis, and MP2 in a quadruple-zeta one, in the DFT code (3 atoms): 3 s on 4 vCPUs (AMD EPYC).", "PBE0 single points without and with spin–orbit coupling, in the DFT code (31 atoms): 54 s on 8 vCPUs (AMD EPYC).", "CCSD(T) in a triple-zeta basis, and MP2 in a quadruple-zeta one, in the DFT code (15 atoms): 28 s on 16 vCPUs (AMD EPYC).", "search for the saddle point, with the learned potential OrbMol-v2 (46 atoms): 3,169 s on 4 vCPUs (AMD EPYC).", "PBE0-D3(BJ) saddle search and vibrations, in the DFT code (46 atoms): 747 s on 16 vCPUs (AMD EPYC)."]}